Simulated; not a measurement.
{"series": "Atoms on a site of Zr, in monolayer ZrNCl", "what_changes": "what is put in", "about": "These values are gathered from the members' own records, and the series may have further members that aren't given here. A pair of members is compared in the methods that have both. The methods disagree on it if two put it in opposite orders, each by more than any stated margin, and it's otherwise too close to tell if one is within that margin. Signs are counted likewise. A percentage is null where the mean size is within the margin. Agreement between methods doesn't show that they're right.", "quantities": [{"quantity": "the neutral defect's formation energy, with every element from its own phase, in eV", "methods_and_checks": ["Plane-wave DFT, of single defects or pairs in free-standing monolayers, in cells of 72 to 252 sites at Γ, with no spin–orbit coupling. Each charge's lowest shape and spin was searched for, and charged cells are corrected to a lone defect. HSE06, r²SCAN+rVV10 and rev-vdW-DF2 are relaxed on their own lattices. The screened hybrid, whose exact exchange follows the sheet's screening, is a single point on HSE06's structure. X_Y is X on a site of Y, v a vacancy, ad an adatom and i an interstitial. The levels missed their lab check, by about 15% of the gap against 12 that were measured on substrates, and ordered those no better than chance. HSE06's type of doping was right in 24 of 26 cases. No formation energy was checked against a measurement."], "members": [{"member": "v_Zr", "HSE06": 10.58, "r²SCAN+rVV10": 10.77, "rev-vdW-DF2": 10.0}, {"member": "N_Zr", "HSE06": 10.93, "r²SCAN+rVV10": 10.93, "rev-vdW-DF2": 10.25}, {"member": "Cl_Zr", "note": "At the charge 0 the same atoms were 1.4 eV lower as another defect, in HSE06, which isn't counted.", "HSE06": 11.43, "r²SCAN+rVV10": 11.31, "rev-vdW-DF2": 10.69}, {"member": "Ti_Zr", "HSE06": 1.1, "r²SCAN+rVV10": 1.14, "rev-vdW-DF2": 1.07}, {"member": "V_Zr", "note": "Its reservoir is a metal that HSE06 suits poorly.", "HSE06": 2.88, "r²SCAN+rVV10": 3.31, "rev-vdW-DF2": 3.35}, {"member": "Cr_Zr", "note": "Its reservoir is a metal that HSE06 suits poorly.", "HSE06": 4.93, "r²SCAN+rVV10": 4.7, "rev-vdW-DF2": 4.69}, {"member": "Nb_Zr", "note": "A carrier spreads over the cell, so this value depends on the cell's size. In r²SCAN+rVV10 it moves by +0.19 eV from Γ to the zone's boundary.", "HSE06": 2.69, "r²SCAN+rVV10": 2.57, "rev-vdW-DF2": 2.37}, {"member": "Mo_Zr", "HSE06": 4.81, "r²SCAN+rVV10": 4.89, "rev-vdW-DF2": 4.87}, {"member": "Ta_Zr", "note": "A carrier spreads over the cell, so this value depends on the cell's size. In r²SCAN+rVV10 it moves by +0.23 eV from Γ to the zone's boundary.", "HSE06": 2.35, "r²SCAN+rVV10": 2.26, "rev-vdW-DF2": 2.05}, {"member": "W_Zr", "HSE06": 5.47, "r²SCAN+rVV10": 5.46, "rev-vdW-DF2": 5.05}, {"member": "Re_Zr", "note": "Its reservoir is a metal that HSE06 suits poorly. The defect overlaps its images, so this value depends on the cell's size. In r²SCAN+rVV10 it moves by +0.14 eV from Γ to the zone's boundary. In rev-vdW-DF2 a carrier spreads over the cell, unlike in HSE06. At the charge 0, r²SCAN+rVV10 has another shape or spin than HSE06, and rev-vdW-DF2 starts from that.", "HSE06": 7.19, "r²SCAN+rVV10": 7.22, "rev-vdW-DF2": 6.95}], "agreement": {"margin": 0.1, "all methods": {"on_each_member's_sign": {"agree": 11, "disagree": 0}, "on_each_pair's_order": {"agree": 54, "disagree": 1}}, "r²SCAN+rVV10 against HSE06": {"on_each_member's_sign": {"agree": 11, "disagree": 0}, "on_each_pair's_order": {"agree": 54, "disagree": 1}, "mean_difference": 0.0182, "mean_absolute_difference_as_percent_of_the_mean_size": 2.1, "mean_absolute_difference_in_changes_between_members_as_percent_of_their_mean_size": 4.6}, "rev-vdW-DF2 against HSE06": {"on_each_member's_sign": {"agree": 11, "disagree": 0}, "on_each_pair's_order": {"agree": 54, "disagree": 1}, "mean_difference": -0.275, "mean_absolute_difference_as_percent_of_the_mean_size": 6.3, "mean_absolute_difference_in_changes_between_members_as_percent_of_their_mean_size": 9.3}}}, {"quantity": "the (+1/0) level, in eV above the middle of each method's own gap", "methods_and_checks": ["Plane-wave DFT, of single defects or pairs in free-standing monolayers, in cells of 72 to 252 sites at Γ, with no spin–orbit coupling. Each charge's lowest shape and spin was searched for, and charged cells are corrected to a lone defect. HSE06, r²SCAN+rVV10 and rev-vdW-DF2 are relaxed on their own lattices. The screened hybrid, whose exact exchange follows the sheet's screening, is a single point on HSE06's structure. X_Y is X on a site of Y, v a vacancy, ad an adatom and i an interstitial. The levels missed their lab check, by about 15% of the gap against 12 that were measured on substrates, and ordered those no better than chance. HSE06's type of doping was right in 24 of 26 cases. No formation energy was checked against a measurement."], "members": [{"member": "v_Zr", "note": "HSE06's gap is 2.89 eV.", "HSE06": -0.43, "screened hybrid": -0.42, "r²SCAN+rVV10": -0.6, "rev-vdW-DF2": -0.67}, {"member": "N_Zr", "note": "HSE06's gap is 2.89 eV. In HSE06 the charge 0 is never the lowest (negative U).", "HSE06": 0.44, "screened hybrid": 0.39, "r²SCAN+rVV10": 0.25, "rev-vdW-DF2": 0.24}, {"member": "Cl_Zr", "note": "HSE06's gap is 2.89 eV. At the charge 0 the same atoms were 1.4 eV lower as another defect, in HSE06, which isn't counted.", "HSE06": -0.67, "screened hybrid": -0.72, "r²SCAN+rVV10": -0.75, "rev-vdW-DF2": -0.64}, {"member": "Ti_Zr", "note": "No such level was found in or near the gap, though a (+2/0) level was."}, {"member": "V_Zr", "note": "HSE06's gap is 2.89 eV.", "HSE06": 0.08, "screened hybrid": 0.08, "r²SCAN+rVV10": 0.25, "rev-vdW-DF2": 0.45}, {"member": "Cr_Zr", "note": "HSE06's gap is 2.89 eV.", "HSE06": -0.81, "screened hybrid": -0.85, "r²SCAN+rVV10": -0.6, "rev-vdW-DF2": -0.25}, {"member": "Nb_Zr", "note": "HSE06's gap is 2.89 eV. A carrier spreads over the cell, so this is a shallow, band-like level whose depth is mostly set by the cell's size, above all in the screened hybrid. In r²SCAN+rVV10 it moves by +0.19 eV from Γ to the zone's boundary.", "HSE06": 1.02, "screened hybrid": 1.09, "r²SCAN+rVV10": 0.72, "rev-vdW-DF2": 0.59}, {"member": "Mo_Zr", "note": "HSE06's gap is 2.89 eV.", "HSE06": 0.15, "screened hybrid": 0.09, "r²SCAN+rVV10": 0.09, "rev-vdW-DF2": 0.24}, {"member": "Ta_Zr", "note": "HSE06's gap is 2.89 eV. A carrier spreads over the cell, so this is a shallow, band-like level whose depth is mostly set by the cell's size, above all in the screened hybrid. In r²SCAN+rVV10 it moves by +0.23 eV from Γ to the zone's boundary.", "HSE06": 1.04, "screened hybrid": 1.12, "r²SCAN+rVV10": 0.75, "rev-vdW-DF2": 0.62}, {"member": "W_Zr", "note": "HSE06's gap is 2.89 eV.", "HSE06": 0.7, "screened hybrid": 0.66, "r²SCAN+rVV10": 0.57, "rev-vdW-DF2": 0.52}, {"member": "Re_Zr", "note": "HSE06's gap is 2.89 eV. The defect overlaps its images, so this value depends on the cell's size. In r²SCAN+rVV10 it moves by +0.13 eV from Γ to the zone's boundary. In rev-vdW-DF2 a carrier spreads over the cell, unlike in HSE06. At the charge 0, r²SCAN+rVV10 has another shape or spin than HSE06, and rev-vdW-DF2 starts from that.", "HSE06": 0.87, "screened hybrid": 0.95, "r²SCAN+rVV10": 0.68, "rev-vdW-DF2": 0.56}], "agreement": {"margin": 0.1, "all methods": {"on_each_member's_sign": {"agree": 8, "disagree": 0, "too_close_to_tell": 2}, "on_each_pair's_order": {"agree": 32, "disagree": 3, "too_close_to_tell": 10}}, "screened hybrid against HSE06": {"on_each_member's_sign": {"agree": 8, "disagree": 0, "too_close_to_tell": 2}, "on_each_pair's_order": {"agree": 43, "disagree": 0, "too_close_to_tell": 2}, "mean_difference": 0.0, "mean_absolute_difference_as_percent_of_the_mean_size": 7.7, "mean_absolute_difference_in_changes_between_members_as_percent_of_their_mean_size": 8.0}, "r²SCAN+rVV10 against HSE06": {"on_each_member's_sign": {"agree": 8, "disagree": 0, "too_close_to_tell": 2}, "on_each_pair's_order": {"agree": 38, "disagree": 1, "too_close_to_tell": 6}, "mean_difference": -0.103, "mean_absolute_difference_as_percent_of_the_mean_size": 28.8, "mean_absolute_difference_in_changes_between_members_as_percent_of_their_mean_size": 23.8}, "rev-vdW-DF2 against HSE06": {"on_each_member's_sign": {"agree": 9, "disagree": 0, "too_close_to_tell": 1}, "on_each_pair's_order": {"agree": 32, "disagree": 3, "too_close_to_tell": 10}, "mean_difference": -0.073, "mean_absolute_difference_as_percent_of_the_mean_size": 45.6, "mean_absolute_difference_in_changes_between_members_as_percent_of_their_mean_size": 46.5}}}, {"quantity": "the (0/-1) level, in eV above the middle of each method's own gap", "methods_and_checks": ["Plane-wave DFT, of single defects or pairs in free-standing monolayers, in cells of 72 to 252 sites at Γ, with no spin–orbit coupling. Each charge's lowest shape and spin was searched for, and charged cells are corrected to a lone defect. HSE06, r²SCAN+rVV10 and rev-vdW-DF2 are relaxed on their own lattices. The screened hybrid, whose exact exchange follows the sheet's screening, is a single point on HSE06's structure. X_Y is X on a site of Y, v a vacancy, ad an adatom and i an interstitial. The levels missed their lab check, by about 15% of the gap against 12 that were measured on substrates, and ordered those no better than chance. HSE06's type of doping was right in 24 of 26 cases. No formation energy was checked against a measurement."], "members": [{"member": "v_Zr", "note": "HSE06's gap is 2.89 eV.", "HSE06": 0.42, "screened hybrid": 0.33, "r²SCAN+rVV10": 0.21, "rev-vdW-DF2": 0.29}, {"member": "N_Zr", "note": "HSE06's gap is 2.89 eV. In HSE06 the charge 0 is never the lowest (negative U).", "HSE06": -0.1, "screened hybrid": -0.15, "r²SCAN+rVV10": -0.29, "rev-vdW-DF2": -0.27}, {"member": "Cl_Zr", "note": "HSE06's gap is 2.89 eV. At the charge 0 the same atoms were 1.4 eV lower as another defect, in HSE06, which isn't counted.", "HSE06": -0.23, "screened hybrid": -0.29, "r²SCAN+rVV10": -0.41, "rev-vdW-DF2": -0.41}, {"member": "Ti_Zr", "note": "No such level was found in or near the gap."}, {"member": "V_Zr", "note": "HSE06's gap is 2.89 eV.", "HSE06": 0.69, "screened hybrid": 0.63, "r²SCAN+rVV10": 0.8, "rev-vdW-DF2": 1.03}, {"member": "Cr_Zr", "note": "HSE06's gap is 2.89 eV.", "HSE06": 0.51, "screened hybrid": 0.46, "r²SCAN+rVV10": 0.67, "rev-vdW-DF2": 0.87}, {"member": "Nb_Zr", "note": "No such level was found in or near the gap."}, {"member": "Mo_Zr", "note": "HSE06's gap is 2.89 eV. At the charge -1 the carrier is lower when spread over the cell in HSE06 and r²SCAN+rVV10, where a higher state that holds it is counted.", "HSE06": 2.01, "screened hybrid": 1.96, "r²SCAN+rVV10": 1.94}, {"member": "Ta_Zr", "note": "No such level was found in or near the gap."}, {"member": "W_Zr", "note": "No such level was found in or near the gap."}, {"member": "Re_Zr", "note": "HSE06's gap is 2.89 eV. The defect overlaps its images, so this value depends on the cell's size. In r²SCAN+rVV10 it moves by +0.15 eV from Γ to the zone's boundary. In rev-vdW-DF2 a carrier spreads over the cell, unlike in HSE06. At the charge 0, r²SCAN+rVV10 has another shape or spin than HSE06, and rev-vdW-DF2 starts from that. At the charge -1, r²SCAN+rVV10 has another shape or spin than HSE06, and rev-vdW-DF2 starts from that.", "HSE06": 1.48, "screened hybrid": 1.53, "r²SCAN+rVV10": 1.21, "rev-vdW-DF2": 1.1}], "agreement": {"margin": 0.1, "all methods": {"on_each_member's_sign": {"agree": 6, "disagree": 0, "too_close_to_tell": 1}, "on_each_pair's_order": {"agree": 19, "disagree": 0, "too_close_to_tell": 2}}, "screened hybrid against HSE06": {"on_each_member's_sign": {"agree": 6, "disagree": 0, "too_close_to_tell": 1}, "on_each_pair's_order": {"agree": 20, "disagree": 0, "too_close_to_tell": 1}, "mean_difference": -0.0443, "mean_absolute_difference_as_percent_of_the_mean_size": 7.5, "mean_absolute_difference_in_changes_between_members_as_percent_of_their_mean_size": 4.4}, "r²SCAN+rVV10 against HSE06": {"on_each_member's_sign": {"agree": 6, "disagree": 0, "too_close_to_tell": 1}, "on_each_pair's_order": {"agree": 20, "disagree": 0, "too_close_to_tell": 1}, "mean_difference": -0.0929, "mean_absolute_difference_as_percent_of_the_mean_size": 21.9, "mean_absolute_difference_in_changes_between_members_as_percent_of_their_mean_size": 20.2}, "rev-vdW-DF2 against HSE06": {"on_each_member's_sign": {"agree": 5, "disagree": 0, "too_close_to_tell": 1}, "on_each_pair's_order": {"agree": 13, "disagree": 0, "too_close_to_tell": 2}, "mean_difference": -0.0267, "mean_absolute_difference_as_percent_of_the_mean_size": 45.5, "mean_absolute_difference_in_changes_between_members_as_percent_of_their_mean_size": 48.1}}}]}